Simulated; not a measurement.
{"formula": "MnIr2", "space_group": "Cm", "property": "surface energy and work function", "of": {"face": "(2 0 -1)", "terminations": ["Mn2Ir, with 3 Ir at 2.16 Å beneath it as cut", "3 Ir, with Mn2Ir at 2.16 Å beneath it as cut"]}, "method": {"name": "r²SCAN on a slab", "program": "dft", "known_error": "In our r²SCAN tests on four faces of Fe and Ni, work functions were 0.25 to 1.0 eV too low, and Fe's mean surface energy matched measurement; other magnets' are untested."}, "notes": ["Those differ slightly, which adds to the error of any difference between the runs, and can by itself fail a check.", "The slab was started in the crystal's magnetic order, and no other was tried at the face.", "The surface stress is rough: in our test on one face of a metal, it went from 0.8 to 1.9 N/m with the mesh and the thickness.", "The moments are sizes, for each element's outermost atoms, however deep those lie. Each is within a sphere whose radius is about 0.4 of its atom's shortest bond, so a change in that bond at the face changes the value by that alone.", "The cut breaks 30.8 Mn–Ir (2.64 to 2.70 Å) and 15.4 Ir–Ir (2.67 to 2.69 Å) bonds per nm², for the two new faces together.", "The slab's two sides differ, so its energy and stress are their means, and any pair of numbers is in the order of the terminations.", "The slab is bare and stoichiometric. A learned potential (PET-OMat) chose its cut and starting positions, from which r²SCAN relaxed it, with its middle held. A reconstruction may have been missed, and no other thickness was tried.", "The values leave out spin–orbit coupling.", "The remaining notes are on the crystal's structure and ground state.", "r²SCAN can give a metal moments that are too large, or that the real one lacks, and can choose the wrong order.", "r²SCAN's large moments on Mn made several metals' volumes over 5% too large in our tests."], "caution": "The crystal's structure or ground state is in some doubt; see the notes after the results.", "structure": {"cell": {"a": 9.834, "b": 2.737, "c": 6.424, "beta": 103.56}, "sites": [["Mn", "2a", 0, 0, 0], ["Mn", "2a", 0.3246, 0, 0.6611], ["Ir", "2a", 0.0494, 0, 0.6126], ["Ir", "2a", 0.3836, 0, 0.2775], ["Ir", "2a", 0.6603, 0, 0.3284], ["Ir", "2a", 0.7216, 0, 0.9413]], "relaxed_in": "r²SCAN", "starting_structure": "a calculated one from the Alexandria database", "slab": {"atoms": 36, "thickness_A": 12.9, "surface_cell": {"a": 5.47, "b": 7.25, "gamma": 78.9}}}, "values": {"mean_surface_energy_J_per_m2": 2.22, "work_function_eV": [5.0, 5.44], "mean_tensile_surface_stress_averaged_over_directions_N_per_m": 3.8, "outer_atoms_move_out_from_slab_middle_A": [{"Mn": 0.05, "Ir": -0.06}, {"Ir": -0.06}], "moment_within_spheres_of_topmost_atoms_μB": [{"Mn": 3.95}, {"Mn": 3.63}], "their_moment_within_spheres_in_the_crystal_μB": [{"Mn": 3.65}, {"Mn": 3.65}]}, "ground_state": {"method": "r²SCAN", "program": "dft", "energy_above_hull_meV_per_atom": 46, "magnetic_order": "antiferromagnetic"}, "notes_on_the_results": {"notes": ["Another cut of this face gives 2.19 J/m², as the mean of its two sides.", "The remaining notes are on the crystal's structure and ground state.", "In its magnetic order, a distortion strains the crystal by up to 0.4% and shifts atoms by up to 0.03 Å, which is averaged out in the structure that is given."]}, "run_times": {"this_property": ["The learned potential PET-OMat, first guess at the structure, which DFT may not use (12 atoms): 11 s on 4 vCPUs (AMD EPYC).", "The learned potential PET-OMat, screening and relaxations of candidate slabs, 3 runs (at most 96 atoms): from 49 s (1 face) to 5.0 min (14 faces) on 16 vCPUs (AMD EPYC), summing to 7.7 min.", "r²SCAN relaxation in a fixed cell (36 atoms, 35 k-points, spin-polarised, cell with vacuum, 6 steps): 6 s on one H100 GPU.", "r²SCAN relaxation in a fixed cell, 2 runs (spin-polarised, cell with vacuum, 5 steps): 99 s (36 atoms, 35 k-points) and 2.2 min (24 atoms, 56 k-points) on 16 vCPUs (Intel Xeon).", "r²SCAN single point (36 atoms, 80 k-points, spin-polarised, cell with vacuum): 3.7 min on 16 vCPUs (Intel Xeon).", "r²SCAN single point, 3 runs (spin-polarised): from 6 s (24 atoms, 110 k-points, cell with vacuum) to 7 s (12 atoms, 1,280 k-points) on one H100 GPU, summing to 20 s.", "r²SCAN single point (36 atoms, 80 k-points, spin-polarised, cell with vacuum): 17 min on 16 vCPUs (Intel Xeon 6975P-C).", "r²SCAN relaxation in a fixed cell, 3 runs (spin-polarised, cell with vacuum, 5 steps): from 94 s (24 atoms, 56 k-points) to 3.9 min (36 atoms, 42 k-points) on 16 vCPUs, summing to 8.2 min.", "r²SCAN single point, 4 runs (spin-polarised): from 1.9 min (24 atoms, 110 k-points, cell with vacuum) to 3.6 min (36 atoms, 90 k-points, cell with vacuum) on 16 vCPUs (Intel Xeon), summing to 10 min.", "Together these used 14 vCPU-hours and 26 s of an H100.", "These runs were for 6 cuts of its faces together."]}}